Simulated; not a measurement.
{"step": "cyclo[C(CH2)CHCHCHCH]* + O* → cyclo[C(CH)CHCHCHCH]* + OH*", "face": "Ir(111)", "about": "Part of a network of reactions for the thermal atomic layer deposition of Ir on itself. The slab was cut from the crystal at rev-vdW-DF2's lattice (a = 3.859 Å), and is 11.1 Å thick, with its lowest 67% of atoms held. In rev-vdW-DF2's tests of this slab with Cl, CO and an adatom, a finer k-mesh than the energies' moved an energy of adsorption by up to 0.02 eV (1.0%), a wider cell (where the site was the same) by 0.05 eV (2.3%), and more held layers by 0.06 eV (2.9%), where the percentages are of those energies' mean size.", "method": "Plane-wave PAW DFT in our DFT code. rev-vdW-DF2 made the structures and vibrations, from starts that learned potentials proposed, and r²SCAN+rVV10, optB88-vdW and RPBE are single points on those structures. optB88-vdW is close kin to rev-vdW-DF2, so their agreement shows little, and RPBE has no dispersion, so it binds large fragments too weakly. A star marks what is adsorbed. Each fragment is alone in its cell on a clean face, where a film that grows is crowded and rough. Energies are electronic, with no zero-point energy unless they say so. The slab is Ir96, with its lowest 64 atoms held, in a cell of 1.03 nm² by 27.5 Å, with a dipole correction. Its k-mesh is 2×2 shifted for structures and 3×3 shifted for energies, which are extrapolated from a Gaussian smearing of 0.2 eV. Each energy had a search for lower electronic states. rev-vdW-DF2's also tested for a magnet, and the other methods have spin only where it found one. Wavenumbers are with the slab held still, so by the reduced mass the stretch of a bond to one of its atoms is too low, by up to about half where that atom is much the lighter. Reactants and products are each at their lowest found, and apart, from runs that aren't among those timed here. Atoms count as bonded within 1.22 times the sum of their covalent radii plus 0.1 Å, and hollows of different stacking aren't told apart.", "search": "The learned potential PET-MAD began 18 scans and 40 guesses with the bonds half made, and refined the lowest, which it also tried at 24 other places. Another learned potential climbed from 32 copies of the lowest tops. DFT tried 2 of the lowest paths, and a lower one may exist. Moves between sites and conformers are taken to be faster than the step. One calculator jumped between all these structures, which is the likely cause of any warning on its trajectory's energy.", "known_errors": ["Against 15 barriers of small molecules on Ru, Rh, Ir and NiAl, derived from measurements (three are those of functionals that match molecular beams, one of them RPBE), the mean absolute error was 0.41 eV (46% of the mean size) in rev-vdW-DF2, 0.50 (55%) in r²SCAN+rVV10, 0.35 (39%) in optB88-vdW and 0.16 (18%) in RPBE. On average rev-vdW-DF2 put the 7 from the gas 0.56 eV (77%) too low, the 5 splittings on the surface 0.29 eV (31%) too low and the 3 recombinations 0.28 eV (22%) too high. In rev-vdW-DF2, 29 differences between them of over 0.2 eV (0.87 on average) were 58% off, and 86% had the right sign. So rev-vdW-DF2 missed our pass mark (0.2 eV and 25%, with differences under 50% off and 85% right in sign). RPBE met it. Trends between faces are barely tested. No measured case had a halogen, a precursor or a large ligand, or was on Mo or a silicide.", "A random 162 steps were searched again on PET-MAD alone, about three times as hard and from another seed. In rev-vdW-DF2 its top was over 0.1 eV lower (about 14% of a typical barrier) in 24, and that much higher in 11. Only 10 of the lower ones were converged saddles that lead to the products, and those were at most 0.5 eV lower.", "As a test of the program alone, VASP made r²SCAN+rVV10 single points on the same structures for 1099 steps of smaller fragments without spin. Its barriers differed from our DFT code's by a mean 0.004 eV (0.6% of their mean size), and by at most 0.03."], "outcome": "The top is a saddle that was converged on DFT's forces, with a negative curvature along its mode. DFT relaxations from its two sides gave the structures before and after it. Those could stop at 0.05 eV/Å, so either may be a shelf and no true minimum.", "top_above_the_reactants_eV": {"rev-vdW-DF2": 1.56, "r²SCAN+rVV10": 1.65, "optB88-vdW": 1.6, "RPBE": 1.6, "range": "0.09 eV, 6% of their mean size (0.09 eV without RPBE)"}, "reaction_energy_eV": {"rev-vdW-DF2": 0.85, "r²SCAN+rVV10": 0.83, "optB88-vdW": 0.93, "RPBE": 0.87, "range": "0.10 eV, 11% of their mean size (0.10 eV without RPBE)", "signs": "agree"}, "rates": {"about": "By transition-state theory, at kT/h over the highest in free energy of the top and the two sides, with no tunnelling, diffusion or count of equivalent paths. Where two fragments meet, a constant is per site, and is to be multiplied by both coverages. The adsorbate's atoms vibrate harmonically on a rigid slab, with imaginary modes and those under 50 cm⁻¹ raised to that, which understates the entropy of what is loosely bound.", "°C": [200, 300, 400], "forward": {"rev-vdW-DF2_zero_point_change_to_the_top_eV": -0.17, "rev-vdW-DF2_prefactor_over_the_top_at_300_°C_per_s": "7.3e+12", "log10_rate_constant_per_s": {"rev-vdW-DF2": [-1.9, 0.7, 2.6], "r²SCAN+rVV10": [-3.0, -0.2, 1.8], "optB88-vdW": [-2.4, 0.3, 2.2], "RPBE": [-2.4, 0.3, 2.2], "range": [1.1, 0.9, 0.8], "range_without_RPBE": [1.1, 0.9, 0.8]}}, "backward": {"rev-vdW-DF2_zero_point_change_to_the_top_eV": -0.15, "rev-vdW-DF2_prefactor_over_the_top_at_300_°C_per_s": "6.7e+12", "log10_rate_constant_per_s": {"rev-vdW-DF2": [6.8, 7.9, 8.7], "r²SCAN+rVV10": [5.6, 6.9, 7.8], "optB88-vdW": [7.3, 8.3, 9.0], "RPBE": [6.5, 7.7, 8.5], "range": [1.7, 1.4, 1.2], "range_without_RPBE": [1.7, 1.4, 1.2]}}}, "in_rev-vdW-DF2": {"apart": {"cyclo[C(CH2)CHCHCHCH]*": "C to 1 Ir (×5)", "O*": "O to 3 Ir", "cyclo[C(CH)CHCHCHCH]*": "C to 2 Ir; C to 1 Ir (×5)", "OH*": "O to 2 Ir"}, "along_the_path": {"before": {"eV_against_the_top_on_the_structures_mesh": -1.41, "parting_C1–H3_Å": 1.1, "forming_H3–O13_Å": 2.66, "bonded": "C to 1 Ir (×5); O to 3 Ir"}, "top": {"eV_against_the_top_on_the_structures_mesh": 0.0, "parting_C1–H3_Å": 1.5, "forming_H3–O13_Å": 1.15, "bonded": "C to 1 Ir (×5); O to 2 Ir"}, "after": {"eV_against_the_top_on_the_structures_mesh": -0.54, "parting_C1–H3_Å": 2.7, "forming_H3–O13_Å": 0.98, "bonded": "C to 2 Ir; C to 1 Ir (×5); O to 2 Ir"}}, "at_the_top": {"bonds_to_the_slab_Å": {"C1–Ir(s)": [2.03], "C5–Ir(s)": [2.14], "C7–Ir(s)": [2.24], "C9–Ir(s)": [2.25], "C11–Ir(s)": [2.12], "O13–Ir(s)": [2.08, 2.11]}, "own_bonds_Å": {"C1–C4": 1.45, "C4–C5": 1.48, "C5–C7": 1.49, "C7–C9": 1.43, "C4–C11": 1.47, "C9–C11": 1.49, "H3–O13": 1.15}, "bader_charge_e": -0.77, "bader_charges_e": {"C1": -0.28, "C4": -0.05, "C5": -0.1, "C7": -0.08, "C9": -0.08, "C11": -0.1, "O13": -0.88}, "work_function_eV": {"clean": 5.75, "with_it": 4.74}, "d_band_centre_of_the_bonded_atoms_when_clean_eV": -2.13, "largest_move_of_a_slab_atom_Å": 0.25, "wavenumbers_cm-1": "1092i 128 154 175 257 337 347 395 401 473 523 580 594 627 661 747 765 804 818 840 888 898 938 947 1027 1039 1145 1160 1198 1232 1271 1279 1322 1354 2989 3056 3062 3091 3102", "structure_Å": "C1 0.00 0.00 2.07; H2 -0.78 -0.48 2.67; H3 1.25 -0.83 2.05; C4 0.05 1.45 2.13; C5 -1.14 2.33 2.13; H6 -2.04 2.00 2.66; C7 -0.65 3.73 2.26; H8 -1.25 4.51 2.74; C9 0.78 3.72 2.25; H10 1.41 4.48 2.71; C11 1.25 2.30 2.12; H12 2.16 1.97 2.62; O13 2.14 -1.45 1.68; Ir(s) -0.08 -0.26 0.06; Ir(s) -1.42 2.10 0.02; Ir(s) 0.04 4.42 0.25; Ir(s) 1.45 2.08 0.01; Ir(s) 2.82 -0.34 0.05; Ir(s) 1.41 -2.64 0.09"}}, "run_times": ["a search for a fragment's poses with the learned potential PET-MAD (108 atoms): 389 s on 16 vCPUs (AMD EPYC).", "a search for a step's saddles with the learned potential PET-MAD (109 atoms): 829 s on 16 vCPUs (AMD EPYC).", "rev-vdW-DF2 search for a saddle and its ends in our DFT code, with the learned potential PET-MAD choosing the steps (109 atoms): 755 s on 16 vCPUs (AMD EPYC).", "rev-vdW-DF2 relaxation of a slab in our DFT code (96 atoms): 58 s on 16 vCPUs (AMD EPYC).", "rev-vdW-DF2 single point on a slab in our DFT code, with a search for lower electronic states, 3 runs (96 to 109 atoms): 30 to 464 s each on 16 vCPUs (AMD EPYC).", "r²SCAN+rVV10 single point on a slab in our DFT code, with a search for lower electronic states, 2 runs (96 to 109 atoms): 206 to 230 s each on 16 vCPUs (AMD EPYC).", "optB88-vdW single point on a slab in our DFT code, with a search for lower electronic states, 2 runs (96 to 109 atoms): 52 to 76 s each on 16 vCPUs (AMD EPYC).", "RPBE single point on a slab in our DFT code, with a search for lower electronic states, 2 runs (96 to 109 atoms): 39 to 59 s each on 16 vCPUs (AMD EPYC).", "searches for saddles and their ends with a learned potential, and not DFT (109 atoms): 15 s on one shared H100.", "rev-vdW-DF2 force constants of an adsorbate by finite differences in our DFT code, 3 runs (109 atoms): 457 to 652 s each on 16 vCPUs (AMD EPYC)."]}